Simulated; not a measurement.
{"step": "SiClN(CH3)2* → SiN(CH3)2* + Cl*", "face": "NiSi₂(111)", "about": "Part of a network of reactions for the thermal atomic layer deposition of NiSi2 on itself. The slab was cut from the crystal at rev-vdW-DF2's lattice (a = 5.437 Å), and is 10.9 Å thick, with its lowest 50% of atoms held and Si outermost. In rev-vdW-DF2 it had the lowest surface energy of 18 endings of 9 low-index faces that aren't polar, each in its smallest cell, at chemical potentials midway between those of the film's equilibria with its two neighbouring solids. In rev-vdW-DF2's tests of this slab with Cl, CO and an adatom, a finer k-mesh than the energies' moved an energy of adsorption by up to 0.02 eV (2.5%), a wider cell (where the site was the same) by 0.009 eV (1.1%), and more held layers by 0.01 eV (1.2%), where the percentages are of those energies' mean size.", "method": "Plane-wave PAW DFT in our DFT code. rev-vdW-DF2 made the structures and vibrations, from starts that learned potentials proposed, and r²SCAN+rVV10, optB88-vdW and RPBE are single points on those structures. optB88-vdW is close kin to rev-vdW-DF2, so their agreement shows little, and RPBE has no dispersion, so it binds large fragments too weakly. A star marks what is adsorbed. Each fragment is alone in its cell on a clean face, where a film that grows is crowded and rough. Energies are electronic, with no zero-point energy unless they say so. The slab is Ni36Si72, with its lowest 54 atoms held, in a cell of 1.15 nm² by 27.5 Å, with a dipole correction. Its k-mesh is 2×2 shifted for structures and 3×3 shifted for energies, which are extrapolated from a Gaussian smearing of 0.2 eV. Each energy had a search for lower electronic states. rev-vdW-DF2's also tested for a magnet, and the other methods have spin only where it found one. Wavenumbers are with the slab held still, so by the reduced mass the stretch of a bond to one of its atoms is too low, by up to about half where that atom is much the lighter. Reactants and products are each at their lowest found, and apart, from runs that aren't among those timed here. Atoms count as bonded within 1.22 times the sum of their covalent radii plus 0.1 Å, and hollows of different stacking aren't told apart.", "search": "The learned potential PET-MAD began 18 scans and 40 guesses with the bonds half made, and refined the lowest, which it also tried at 24 other places. Another learned potential climbed from 32 copies of the lowest tops. DFT tried 3 of the lowest paths, and a lower one may exist. Moves between sites and conformers are taken to be faster than the step. One calculator jumped between all these structures, which is the likely cause of any warning on its trajectory's energy.", "known_errors": ["Against 15 barriers of small molecules on Ru, Rh, Ir and NiAl, derived from measurements (three are those of functionals that match molecular beams, one of them RPBE), the mean absolute error was 0.41 eV (46% of the mean size) in rev-vdW-DF2, 0.50 (55%) in r²SCAN+rVV10, 0.35 (39%) in optB88-vdW and 0.16 (18%) in RPBE. On average rev-vdW-DF2 put the 7 from the gas 0.56 eV (77%) too low, the 5 splittings on the surface 0.29 eV (31%) too low and the 3 recombinations 0.28 eV (22%) too high. In rev-vdW-DF2, 29 differences between them of over 0.2 eV (0.87 on average) were 58% off, and 86% had the right sign. So rev-vdW-DF2 missed our pass mark (0.2 eV and 25%, with differences under 50% off and 85% right in sign). RPBE met it. Trends between faces are barely tested. No measured case had a halogen, a precursor or a large ligand, or was on Mo or a silicide.", "A random 162 steps were searched again on PET-MAD alone, about three times as hard and from another seed. In rev-vdW-DF2 its top was over 0.1 eV lower (about 14% of a typical barrier) in 24, and that much higher in 11. Only 10 of the lower ones were converged saddles that lead to the products, and those were at most 0.5 eV lower.", "As a test of the program alone, VASP made r²SCAN+rVV10 single points on the same structures for 1099 steps of smaller fragments without spin. Its barriers differed from our DFT code's by a mean 0.004 eV (0.6% of their mean size), and by at most 0.03."], "outcome": "The top is a saddle that was converged on DFT's forces, with a negative curvature along its mode. DFT relaxations from its two sides gave the structures before and after it. Those could stop at 0.05 eV/Å, so either may be a shelf and no true minimum.", "top_above_the_reactants_eV": {"rev-vdW-DF2": 0.55, "r²SCAN+rVV10": 0.7, "optB88-vdW": 0.51, "RPBE": 0.28, "range": "0.42 eV, 82% of their mean size (0.19 eV without RPBE)"}, "reaction_energy_eV": {"rev-vdW-DF2": -0.19, "r²SCAN+rVV10": -0.17, "optB88-vdW": -0.2, "RPBE": -0.19, "range": "0.03 eV, 16% of their mean size (0.03 eV without RPBE)", "signs": "agree"}, "rates": {"about": "By transition-state theory, at kT/h over the highest in free energy of the top and the two sides, with no tunnelling, diffusion or count of equivalent paths. Where two fragments meet, a constant is per site, and is to be multiplied by both coverages. The adsorbate's atoms vibrate harmonically on a rigid slab, with imaginary modes and those under 50 cm⁻¹ raised to that, which understates the entropy of what is loosely bound.", "°C": [200, 300, 400], "forward": {"rev-vdW-DF2_zero_point_change_to_the_top_eV": -0.05, "rev-vdW-DF2_prefactor_over_the_top_at_300_°C_per_s": "9.6e+13", "log10_rate_constant_per_s": {"rev-vdW-DF2": [8.5, 9.5, 10.2], "r²SCAN+rVV10": [6.9, 8.2, 9.1], "optB88-vdW": [9.0, 9.9, 10.6], "RPBE": [11.4, 11.9, 12.2], "range": [4.5, 3.7, 3.1], "range_without_RPBE": [2.1, 1.7, 1.5]}}, "backward": {"rev-vdW-DF2_zero_point_change_to_the_top_eV": -0.02, "rev-vdW-DF2_prefactor_over_the_top_at_300_°C_per_s": "5.2e+13", "log10_rate_constant_per_s": {"rev-vdW-DF2": [6.0, 7.4, 8.4], "r²SCAN+rVV10": [4.6, 6.2, 7.3], "optB88-vdW": [6.4, 7.7, 8.6], "RPBE": [8.9, 9.8, 10.4], "range": [4.3, 3.6, 3.1], "range_without_RPBE": [1.8, 1.5, 1.3]}}}, "in_rev-vdW-DF2": {"apart": {"SiClN(CH3)2*": "N to 1 Si; Si to 1 Ni and 2 Si", "SiN(CH3)2*": "N to 1 Si; Si to 1 Ni and 2 Si", "Cl*": "Cl to 1 Si"}, "along_the_path": {"before": {"eV_against_the_top_on_the_structures_mesh": -0.59, "parting_Si10–Cl11_Å": 2.12, "bonded": "N to 1 Si; Si to 1 Ni and 2 Si"}, "top": {"eV_against_the_top_on_the_structures_mesh": 0.0, "parting_Si10–Cl11_Å": 2.38, "bonded": "Si to 1 Ni and 2 Si; Cl to 1 Si"}, "after": {"eV_against_the_top_on_the_structures_mesh": -0.38, "parting_Si10–Cl11_Å": 3.8, "bonded": "Si to 1 Ni and 2 Si; Cl to 1 Si"}}, "at_the_top": {"bonds_to_the_slab_Å": {"Si10–Si(s)": [2.39, 2.39], "Si10–Ni(s)": [2.79], "Cl11–Si(s)": [2.54]}, "own_bonds_Å": {"C1–N5": 1.46, "N5–C6": 1.46, "N5–Si10": 1.7, "Si10–Cl11": 2.38}, "bader_charge_e": -0.17, "bader_charges_e": {"C1": 0.35, "N5": -1.47, "C6": 0.35, "Si10": 1.2, "Cl11": -0.64}, "work_function_eV": {"clean": 4.74, "with_it": 4.32}, "d_band_centre_of_the_bonded_atoms_when_clean_eV": -2.67, "largest_move_of_a_slab_atom_Å": 0.18, "wavenumbers_cm-1": "87i 47 53 72 83 98 157 165 201 209 241 296 373 377 678 984 1052 1077 1123 1159 1277 1397 1421 1422 1430 1444 1466 2889 2893 2932 2940 3005 3005", "structure_Å": "C1 0.00 0.00 3.55; H2 0.94 -0.58 3.49; H3 -0.78 -0.57 3.02; H4 -0.29 0.09 4.61; N5 0.17 1.31 2.94; C6 1.20 2.13 3.56; H7 0.97 2.32 4.63; H8 1.29 3.10 3.05; H9 2.18 1.62 3.51; Si10 -0.73 1.83 1.59; Cl11 -2.68 2.96 2.39; Ni(s) 0.37 1.20 -0.89; Si(s) -1.61 0.21 0.07; Si(s) 0.23 3.40 0.07; Si(s) -3.50 3.43 0.03"}}, "run_times": ["a search for a fragment's poses with the learned potential PET-MAD (119 atoms): 1,045 s on 16 vCPUs (AMD EPYC).", "a search for a step's saddles with the learned potential PET-MAD (119 atoms): 1,800 s on 16 vCPUs (AMD EPYC).", "rev-vdW-DF2 search for a saddle and its ends in our DFT code, with the learned potential PET-MAD choosing the steps, 2 runs (119 atoms): 473 to 722 s each on 16 vCPUs (AMD EPYC).", "rev-vdW-DF2 relaxation of a slab in our DFT code (108 atoms): 33 s on 16 vCPUs (AMD EPYC).", "rev-vdW-DF2 single point on a slab in our DFT code, with a search for lower electronic states, 3 runs (108 to 119 atoms): 26 to 557 s each on 16 vCPUs (AMD EPYC).", "r²SCAN+rVV10 single point on a slab in our DFT code, with a search for lower electronic states, 2 runs (108 to 119 atoms): 128 to 176 s each on 16 vCPUs (AMD EPYC).", "optB88-vdW single point on a slab in our DFT code, with a search for lower electronic states, 2 runs (108 to 119 atoms): 47 to 93 s each on 16 vCPUs (AMD EPYC).", "RPBE single point on a slab in our DFT code, with a search for lower electronic states, 2 runs (108 to 119 atoms): 45 to 79 s each on 16 vCPUs (AMD EPYC, Intel Xeon).", "searches for saddles and their ends with a learned potential, and not DFT (119 atoms): 19 s on one shared H100.", "rev-vdW-DF2 force constants of an adsorbate by finite differences in our DFT code, 2 runs (119 atoms): 437 to 735 s each on 16 vCPUs (AMD EPYC)."]}